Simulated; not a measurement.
{"formula": "Mg2ZnF6", "space_group": "Pnnm", "property": "elastic stiffness", "method": {"name": "r²SCAN, from the stresses under strains of about 1% with the atoms relaxed, at 0 K", "program": "dft", "known_error": "In our tests of r²SCAN on semiconductors and insulators without moments, the bulk modulus was typically 6% from the measured one (167 crystals), and the shear modulus 4%, mostly too high (57)."}, "notes": ["The constants are the independent ones, in Voigt's notation, with x along a and y in the plane of a and b.", "The first three moduli are a polycrystal's, as Hill's means of Reuss's and Voigt's bounds, and they give the sound speeds and the Debye temperature. The hydrostatic bulk modulus is a single crystal's, in the limit of zero pressure. The minimum conductivity is Cahill's estimate of what vibrations alone would carry in the same solid fully disordered, at high temperature, and isn't the crystal's.", "An elastically stable crystal can still have unstable vibrations.", "The remaining notes are on the crystal's structure and ground state.", "The gap of a halide in r²SCAN is typically 25 to 35% too narrow, by our tests."], "values": {"bulk_modulus_GPa": 70.6, "shear_modulus_GPa": 37.8, "young_modulus_GPa": 96.2, "poisson_ratio": 0.27, "elastically_stable": true, "elastic_constants_GPa": {"C11": 70.5, "C12": 42.9, "C13": 55.3, "C22": 169, "C23": 54.5, "C33": 146, "C44": 47.8, "C55": 36.3, "C66": 39.3}, "density_g_per_cm3": 3.66, "hydrostatic_bulk_modulus_GPa": 64.5, "bulk_modulus_bounds_GPa": [64.5, 76.8], "shear_modulus_bounds_GPa": [35.4, 40.2], "universal_anisotropy_index": 0.87, "bulk_over_shear_modulus": 1.87, "young_moduli_along_x_y_z_GPa": [46.2, 139, 99.2], "linear_compressibilities_along_x_y_z_per_TPa": [11.4, 2.5, 1.6], "longitudinal_sound_speed_km_per_s": 5.75, "transverse_sound_speed_km_per_s": 3.22, "mean_sound_speed_km_per_s": 3.58, "debye_temperature_K": 472, "minimum_lattice_thermal_conductivity_W_per_m_K": 1.3}, "structure": {"cell": {"a": 4.604, "b": 5.205, "c": 8.642}, "sites": [["Mg", "4e", 0, 0, 0.1838], ["Zn", "2c", 0, 0.5, 0], ["F", "4g", 0.2016, 0.1639, 0], ["F", "8h", 0.2352, 0.6731, 0.1721]], "relaxed_in": "r²SCAN", "starting_structure": "a calculated one from the Alexandria database"}, "ground_state": {"method": "r²SCAN", "program": "dft", "energy_above_hull_meV_per_atom": 45, "magnetic_order": "none"}, "run_times": {"this_property": ["r²SCAN relaxation in a fixed cell for the elastic constants, 7 runs (18 atoms, 100 k-points): from 8 s (1 step) to 12 s (4 steps) on 16 vCPUs (AMD EPYC), summing to 68 s."]}}